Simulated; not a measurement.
{"formula": "La8Co3Pt2", "space_group": "C2/m", "property": "orbital make-up of the electronic states", "method": {"name": "r²SCAN, with Löwdin's projections of the states", "program": "our DFT code", "known_error": "In our tests on 61 crystals, our DFT code and VASP agreed within 0.05 eV on a centre and 1 point on a share nine times in ten, but another choice of orbitals often changes a share by 10 to 60% of itself, and typically moves a centre by 0.1 eV, or by 0.3 for an early metal's d and 0.7 for a metal's p."}, "notes": ["Our DFT code projects the states on free atoms' orbitals, made orthogonal by Löwdin's method, and our own script averages over energy, so counts and shares are approximate.", "A shell's centre is the mean energy of the middle 80% of its filled states, over all its element's atoms, and its marks are the means around their 10% and 90% points. Its count includes its share of the bonds, so a formally empty shell has one too.", "Energies are from the Fermi level, and states are counted down to −12 eV, or −17 for La 5d. A shell may have gaps between its marks, so its centre is a mean and needn't be a level. Weight in a distant band can pull a mark far out, and the centre too.", "Densities of states are of both spins, and are converged to about 5%, except beside narrow peaks and in dips. Those at the Fermi level are averaged over about 0.1 eV, so beside a steep edge they take in its tail.", "The rest of the states lies in shells that aren't named, such as most elements' outer s, or in no orbital, as between the atoms. Most metals' empty p shells aren't projected on, so their neighbours' counts and shares take in part of that weight.", "The d shell of La is wide enough to take in part of the neighbours' states, so its weight in the filled states and at the Fermi level can be too high.", "The f shell of La is empty in the free atom, so its count is mixed in from other states, and its weight in the filled states and at the Fermi level depends much on the projection.", "These states are calculated without spin–orbit coupling, which would split Pt 5d.", "The remaining notes are on the crystal's structure and ground state.", "r²SCAN puts the magnetic metals Cr, Fe and Co too low in energy beside many of their compounds, so one that has been made can seem unstable, most of all where that element is among its competing phases."], "structure": {"cell": {"a": 14.937, "b": 7.99, "c": 6.884, "beta": 107.93}, "sites": [["La", "4i", 0.1103, 0, 0.414], ["La", "4i", 0.3945, 0, 0.5832], ["La", "8j", 0.1169, 0.2343, 0.9078], ["Co", "2a", 0, 0, 0], ["Co", "4h", 0, 0.2573, 0.5], ["Pt", "4i", 0.2604, 0, 0.8332]], "relaxed_in": "r²SCAN", "starting_structure": "a calculated one from the Alexandria database"}, "values": {"filled_shells": {"La 5d": {"electrons_per_atom": 2.2, "centre_eV": -1.77, "lower_mark_eV": -3.6, "upper_mark_eV": -0.3}, "La 4f": {"electrons_per_atom": 0.2, "centre_eV": -1.66, "lower_mark_eV": -3.5, "upper_mark_eV": -0.3}, "Co 3d": {"electrons_per_atom": 8.0, "centre_eV": -1.56, "lower_mark_eV": -2.1, "upper_mark_eV": -1.1}, "Pt 5d": {"electrons_per_atom": 8.9, "centre_eV": -3.46, "lower_mark_eV": -3.7, "upper_mark_eV": -2.9}}, "states_at_the_fermi_level_per_eV_per_atom": 0.7, "mean_states_per_eV_per_atom_in_ranges_from_the_fermi_level": {"−1.5 to 0 eV": 1.11, "−0.3 to 0 eV": 0.74, "0 to 0.3 eV": 0.82, "0 to 1.5 eV": 1.18}, "shares_at_the_fermi_level_percent": {"La 5d": 66, "Co 3d": 8, "La 4f": 6, "Pt 5d": 2, "the rest": 19}, "states_at_the_fermi_level_per_eV_per_atom_of_its_element": {"La 5d": 0.75, "La 4f": 0.064, "Co 3d": 0.25, "Pt 5d": 0.088}}, "ground_state": {"method": "r²SCAN", "program": "our DFT code", "energy_above_hull_meV_per_atom": 139, "magnetic_order": "none"}, "notes_on_the_results": {"notes": ["Within 1.5 eV of the Fermi level the density of states, per eV and atom and averaged over about 0.1 eV, is highest (3.16) at the lower end of that range. Within 1.5 eV of the Fermi level it is lowest (0.48) at −0.50 eV."]}, "run_times": {"this_property": ["Our DFT code, r²SCAN single point with density of states (13 atoms, 150 k-points, 10×10×10 k-mesh for the density of states): 99 s on 16 vCPUs (AMD EPYC)."]}}